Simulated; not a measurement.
{"formula": "Sr3Au2Al3", "space_group": "Cmcm", "property": "Bader charges", "method": {"name": "r²SCAN, with Bader's analysis of the density", "program": "our DFT code", "known_error": "In our tests on over 100 crystals, our DFT code's and VASP's mean charges of an element differed by 0.01 e in the median, and by about 0.3 e at most, in perchlorates, where our DFT code's match a calculation with all the electrons."}, "notes": ["Sites are numbered by element in the order of the structure's list, and are given only where an element's atoms differ by 0.05 e or more.", "A Bader charge is not an oxidation state: in a salt it's usually smaller, and in an alloy it also counts how the atoms share the space.", "Our own script averages the atoms' charges, and gives any maximum of the density on a bond between two like atoms of a non-metal or metalloid to those atoms.", "Electrons between the atoms, as in an electride, count as an atom's unless the density has a maximum there.", "The values leave out spin–orbit coupling."], "values": {"mean_charges_e": {"Sr": 1.32, "Au": -2.65, "Al": 0.45}, "charges_of_unlike_sites_e": {"Al1": -0.15, "Al2": 0.74}, "mean_basin_volumes_Å3": {"Sr": 21.5, "Au": 39.4, "Al": 23.7}}, "structure": {"cell": {"a": 4.463, "b": 11.648, "c": 16.485}, "sites": [["Sr", "4c", 0, 0.151, 0.25], ["Sr", "8f", 0, 0.452, 0.1076], ["Au", "8f", 0, 0.2622, 0.612], ["Al", "4c", 0, 0.8512, 0.25], ["Al", "8f", 0, 0.1807, 0.0352]], "relaxed_in": "r²SCAN", "starting_structure": "a calculated one from the Alexandria database"}, "ground_state": {"method": "r²SCAN", "program": "our DFT code", "energy_above_hull_meV_per_atom": 39, "magnetic_order": "none"}, "run_times": {"this_property": ["Our DFT code, r²SCAN single point with Bader charges (16 atoms, 216 k-points): 17 s on 16 vCPUs (AMD EPYC)."]}}